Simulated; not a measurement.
{"step": "Si2H6* → SiH3SiH2* + H*", "face": "hexagonal MoSi₂(10-11)", "about": "Part of a network of reactions for the thermal atomic layer deposition of MoSi2 on itself. The slab was cut from the crystal at rev-vdW-DF2's lattice (a = 4.612, c = 6.600 Å), and is 6.8 Å thick, with its lowest 45% of atoms held and Si outermost. In rev-vdW-DF2 it had the lowest surface energy, by only 0.7%, of 24 endings of 6 low-index faces that aren't polar, each in its smallest cell, at chemical potentials midway between those of the film's equilibria with its two neighbouring solids. In rev-vdW-DF2's tests of this slab with Cl, CO and an adatom, a finer k-mesh than the energies' moved an energy of adsorption by up to 0.02 eV (1.5%), a wider cell (where the site was the same) by 0.02 eV (1.3%), and more held layers by 0.03 eV (2.0%), where the percentages are of those energies' mean size. The solid MoSi2 of a cycle's reactions is the usual form, against which this one's static energy is +0.028 eV an atom in rev-vdW-DF2. The film is taken to be this form of the crystal, though it may grow in another, or be amorphous.", "method": "Plane-wave PAW DFT in our DFT code. rev-vdW-DF2 made the structures and vibrations, from starts that learned potentials proposed, and r²SCAN+rVV10, optB88-vdW and RPBE are single points on those structures. optB88-vdW is close kin to rev-vdW-DF2, so their agreement shows little, and RPBE has no dispersion, so it binds large fragments too weakly. A star marks what is adsorbed. Each fragment is alone in its cell on a clean face, where a film that grows is crowded and rough. Energies are electronic, with no zero-point energy unless they say so. The slab is Mo18Si42, with its lowest 27 atoms held, in a cell of 1.07 nm² by 25 Å, with a dipole correction. Its k-mesh is 2×2 shifted for structures and 3×3 for energies, which are extrapolated from a Gaussian smearing of 0.2 eV. Each energy had a search for lower electronic states. rev-vdW-DF2's also tested for a magnet, and the other methods have spin only where it found one. Wavenumbers are with the slab held still, so by the reduced mass the stretch of a bond to one of its atoms is too low, by up to about half where that atom is much the lighter. Reactants and products are each at their lowest found, and apart, from runs that aren't among those timed here. For a metal complex that any cycle doses, a whole silane, H2, O2, O3 and N2O, that is only among the forms in which it lands from the gas. Free molecules and solids were relaxed in rev-vdW-DF2 too, in cells and meshes of their own, and each method has one cutoff for them and the slab. Atoms count as bonded within 1.22 times the sum of their covalent radii plus 0.1 Å, and hollows of different stacking aren't told apart.", "search": "The learned potential PET-MAD began 18 scans and 40 guesses with the bonds half made, and refined the lowest, which it also tried at 24 other places. Another learned potential climbed from 32 copies of the lowest tops. DFT tried 3 of the lowest paths, and a lower one may exist. Moves between sites and conformers are taken to be faster than the step. One calculator jumped between all these structures, which is the likely cause of any warning on its trajectory's energy.", "known_errors": ["Against 15 barriers of small molecules on Ru, Rh, Ir and NiAl, derived from measurements (three are those of functionals that match molecular beams, one of them RPBE), the mean absolute error was 0.41 eV (46% of the mean size) in rev-vdW-DF2, 0.50 (55%) in r²SCAN+rVV10, 0.35 (39%) in optB88-vdW and 0.16 (18%) in RPBE. On average rev-vdW-DF2 put the 7 from the gas 0.56 eV (77%) too low, the 5 splittings on the surface 0.29 eV (31%) too low and the 3 recombinations 0.28 eV (22%) too high. In rev-vdW-DF2, 29 differences between them of over 0.2 eV (0.87 on average) were 58% off, and 86% had the right sign. So rev-vdW-DF2 missed our pass mark (0.2 eV and 25%, with differences under 50% off and 85% right in sign). RPBE met it. Trends between faces are barely tested. No measured case had a halogen, a precursor or a large ligand, or was on Mo or a silicide.", "A random 162 steps were searched again on PET-MAD alone, about three times as hard and from another seed. In rev-vdW-DF2 its top was over 0.1 eV lower (about 14% of a typical barrier) in 24, and that much higher in 11. Only 10 of the lower ones were converged saddles that lead to the products, and those were at most 0.5 eV lower.", "As a test of the program alone, VASP made r²SCAN+rVV10 single points on the same structures for 1099 steps of smaller fragments without spin. Its barriers differed from our DFT code's by a mean 0.004 eV (0.6% of their mean size), and by at most 0.03."], "outcome": "The top is a saddle that was converged on DFT's forces, with a negative curvature along its mode. DFT relaxations from its two sides gave the structures before and after it. Those could stop at 0.05 eV/Å, so either may be a shelf and no true minimum. The saddle's mode hardly changes the reacting Si–H distance, so it's mainly another motion, such as a turn, a slide or an approach to the slab.", "top_above_the_reactants_eV": {"rev-vdW-DF2": 0.24, "r²SCAN+rVV10": 0.23, "optB88-vdW": 0.26, "RPBE": 0.4, "range": "0.17 eV, 60% of their mean size (0.03 eV without RPBE)"}, "top_above_the_free_molecule_eV": {"rev-vdW-DF2": -0.15, "r²SCAN+rVV10": -0.13, "optB88-vdW": -0.2, "RPBE": 0.59, "range": "0.79 eV, 295% of their mean size (0.07 eV without RPBE)", "signs": "differ, but only by RPBE's"}, "reaction_energy_eV": {"rev-vdW-DF2": -1.16, "r²SCAN+rVV10": -1.44, "optB88-vdW": -0.91, "RPBE": -0.65, "range": "0.79 eV, 76% of their mean size (0.53 eV without RPBE)", "signs": "agree"}, "rates": {"about": "By transition-state theory, at kT/h over the highest in free energy of the top and the two sides, with no tunnelling, diffusion or count of equivalent paths. Where two fragments meet, a constant is per site, and is to be multiplied by both coverages. The adsorbate's atoms vibrate harmonically on a rigid slab, with imaginary modes and those under 50 cm⁻¹ raised to that, which understates the entropy of what is loosely bound.", "°C": [200, 300, 400], "forward": {"rev-vdW-DF2_zero_point_change_to_the_top_eV": -0.01, "rev-vdW-DF2_prefactor_over_the_top_at_300_°C_per_s": "8.2e+11", "log10_rate_constant_per_s": {"rev-vdW-DF2": [9.5, 10.0, 10.2], "r²SCAN+rVV10": [9.6, 10.0, 10.3], "optB88-vdW": [9.3, 9.7, 10.1], "RPBE": [7.8, 8.5, 9.0], "range": [1.8, 1.5, 1.3], "range_without_RPBE": [0.3, 0.3, 0.2]}}, "backward": {"rev-vdW-DF2_zero_point_change_to_the_top_eV": 0.06, "rev-vdW-DF2_prefactor_over_the_top_at_300_°C_per_s": "8.3e+14", "log10_rate_constant_per_s": {"rev-vdW-DF2": [-0.7, 2.1, 4.1], "r²SCAN+rVV10": [-3.6, -0.3, 2.0], "optB88-vdW": [1.7, 4.1, 5.8], "RPBE": [2.9, 5.1, 6.6], "range": [6.5, 5.4, 4.6], "range_without_RPBE": [5.3, 4.4, 3.8]}}, "from_the_gas": {"about": "Of an ideal gas that is trapped at every collision, and then either leaves or takes this step, on 15 sites a nm².", "collisions_per_site_and_s_at_10_Pa": [10000.0, 9300.0, 8600.0], "log10_chance_per_collision": {"rev-vdW-DF2": [-1.7, -1.8, -1.8], "r²SCAN+rVV10": [-1.9, -2.0, -2.0], "optB88-vdW": [-1.2, -1.4, -1.5], "RPBE": [-9.6, -8.3, -7.4], "range": [8.4, 6.9, 5.9], "range_without_RPBE": [0.7, 0.6, 0.5]}}}, "in_rev-vdW-DF2": {"apart": {"Si2H6*": "no bond to the slab", "H*": "H to 1 Mo and 1 Si", "SiH3SiH2*": "Si to 1 Si; Si to 1 Mo and 1 Si; H to 1 Mo and 1 Si; H to 1 Si"}, "along_the_path": {"before": {"eV_against_the_top_on_the_structures_mesh": -0.21, "parting_Si1–H3_Å": 1.49, "bonded": "no bond to the slab"}, "top": {"eV_against_the_top_on_the_structures_mesh": 0.0, "parting_Si1–H3_Å": 1.52, "bonded": "no bond to the slab"}, "after": {"eV_against_the_top_on_the_structures_mesh": -0.48, "parting_Si1–H3_Å": 2.14, "bonded": "Si to 1 Mo and 1 Si; H to 1 Mo and 1 Si"}}, "at_the_top": {"bonds_to_the_slab_Å": "none, and the nearest contact is 2.36 Å", "own_bonds_Å": {"Si1–H2": 1.49, "Si1–H3": 1.52, "Si1–H4": 1.5, "Si1–Si5": 2.36, "Si5–H6": 1.49, "Si5–H7": 1.5, "Si5–H8": 1.5}, "bader_charge_e": -0.03, "bader_charges_e": {"Si1": 1.85, "H2": -0.64, "H3": -0.65, "H4": -0.64, "Si5": 1.97, "H6": -0.65, "H7": -0.64, "H8": -0.65}, "work_function_eV": {"clean": 5.07, "with_it": 4.81}, "largest_move_of_a_slab_atom_Å": 0.15, "wavenumbers_cm-1": "63i 42 47 70 102 116 168 380 395 425 565 593 770 846 863 894 902 913 1899 2126 2134 2145 2147 2153", "structure_Å": "Si1 0.00 0.00 2.46; H2 -0.06 -1.47 2.23; H3 -0.51 0.68 1.20; H4 -0.96 0.36 3.55; Si5 2.18 0.76 2.95; H6 3.24 -0.15 2.42; H7 2.30 0.81 4.45; H8 2.39 2.14 2.41"}}, "notes": ["Si2H6* is taken as it lands from the gas, with no full bond from its Si to the slab. A form with one may be much lower, and may be the one in which it lands on another face.", "In RPBE the reactant lies above the free molecule at this structure, so that method's rates here mean little."], "run_times": ["a search for a fragment's poses with the learned potential PET-MAD (68 atoms): 454 s on 16 vCPUs (Intel Xeon).", "a search for a step's saddles with the learned potential PET-MAD (68 atoms): 854 s on 16 vCPUs (AMD EPYC).", "rev-vdW-DF2 search for a saddle and its ends in our DFT code, with the learned potential PET-MAD choosing the steps, 2 runs (68 atoms): 416 to 788 s each on 16 vCPUs (AMD EPYC, Intel Xeon).", "rev-vdW-DF2 relaxation of a slab in our DFT code (60 atoms): 35 s on 16 vCPUs (Intel Xeon).", "rev-vdW-DF2 single point on a slab in our DFT code, with a search for lower electronic states, 3 runs (60 to 68 atoms): 21 to 323 s each on 16 vCPUs (AMD EPYC, Intel Xeon).", "r²SCAN+rVV10 single point on a slab in our DFT code, with a search for lower electronic states, 2 runs (60 to 68 atoms): 94 to 109 s each on 16 vCPUs (Intel Xeon).", "optB88-vdW single point on a slab in our DFT code, with a search for lower electronic states, 2 runs (60 to 68 atoms): 38 to 92 s each on 16 vCPUs (Intel Xeon).", "RPBE single point on a slab in our DFT code, with a search for lower electronic states, 2 runs (60 to 68 atoms): 33 to 42 s each on 16 vCPUs (Intel Xeon).", "searches for saddles and their ends with a learned potential, and not DFT (68 atoms): 23 s on one shared H100.", "rev-vdW-DF2 force constants of an adsorbate by finite differences in our DFT code, 2 runs (68 atoms): 197 to 537 s each on 16 vCPUs (AMD EPYC, Intel Xeon)."]}